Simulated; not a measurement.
{"formula": "In7GaO12", "space_group": "C2/c", "property": "point defect", "of": {"defect": "interstitial H"}, "method": {"name": "HSE06 supercell at one k-point, with the atoms held where r²SCAN left them after a search in PBEsol, and corrected for its size", "program": "VASP 6.6.1, with our DFT code for the band gap and the permittivities, and pydefect 0.10.1 for the correction", "known_error": "Hydrogen's levels were 0.09 eV from measured ones on average in eight semiconductors."}, "notes": ["Charges from +1 to −1 were calculated, in a supercell of 80 atoms whose images lie 10.0 Å apart. There, at one mean-value k-point, away from Γ, VASP relaxed eleven defect structures with PBEsol, and then, with r²SCAN, the best at each charge that the defect held. A relaxation stops, often at its first step in the second functional, once it is predicted to gain under 4 meV more in the first or 8 meV in the second, and that gain is counted. One that runs out of steps may have up to 50 meV left. The size correction (after Kumagai and Oba) uses a static permittivity of 10.8 to 11.0 by axis.", "Only its likeliest places were calculated, so a lower one may have been missed. Only the nearest neighbours are listed, so longer bonds may be left out.", "The remaining notes are on the crystal's structure and ground state.", "The gap of an oxide of Zn, Cd, In or tetravalent Sn in r²SCAN is often half the real one."], "caution": "Some of these results are doubtful; see the notes after them.", "structure": {"cell": {"a": 14.171, "b": 10.045, "c": 10.043, "beta": 134.84}, "sites": [["In", "4a", 0, 0, 0], ["In", "4e", 0, 0.2204, 0.25], ["In", "4e", 0, 0.7093, 0.25], ["In", "8f", 0.2148, 0.2512, 0.7178], ["In", "8f", 0.2446, 0.4973, 0.5299], ["Ga", "4b", 0, 0.5, 0], ["O", "8f", 0.0841, 0.3729, 0.4545], ["O", "8f", 0.098, 0.1341, 0.7419], ["O", "8f", 0.1269, 0.3665, 0.0392], ["O", "8f", 0.1336, 0.4155, 0.7617], ["O", "8f", 0.1346, 0.1396, 0.2293], ["O", "8f", 0.1398, 0.0983, 0.5065]], "relaxed_in": "r²SCAN", "starting_structure": "an ordered model of a disordered alloy, made by putting other elements into a structure from the Materials Project or the Crystallography Open Database and relaxing it with the learned potential PET-OMat"}, "values": {"host_band_gap_eV": 2.66, "stable_charges": [1, 0], "transition_levels": [{"charges": "+1/0", "above_valence_band_eV": 2.63, "below_conduction_band_eV": 0.02, "kind": "shallow donor"}]}, "ground_state": {"method": "r²SCAN", "program": "our DFT code", "energy_above_hull_meV_per_atom": 19, "magnetic_order": "none"}, "notes_on_the_results": {"notes": ["VASP then ran HSE06 on two of the defect's structures and on the perfect cell, with the atoms held. Those are the states that were stable in r²SCAN or might become so, and the hybrid hasn't tested any other charge. The valence-band top is the perfect cell's highest level, moved by r²SCAN's step from its k-point to the true top, and the gap of 2.7 eV is HSE06's by our DFT code.", "As the Fermi level rises through the gap, the defect's charge goes from +1 to 0. (+1/0) is shallow: no deeper state of its electron was found, and a hydrogen-like model with a calculated band mass of 0.21 free-electron masses binds it by roughly 0.024 eV. No negative state was found to be stable in the gap.", "Counting from the valence-band top, the study from r²SCAN's energies, in the same gap, has (+1/0) shallow, about 0.024 eV from the conduction-band bottom by a hydrogen-like model.", "At a charge of +1, it has 1 O at 0.99 Å.", "In HSE06 some of the charge is in a band at a charge of 0, so that state is left out.", "These further numbers aren't settled. A state at a charge of 0 isn't counted, since some of the charge is in a band. If it is counted, then by HSE06's own states, at +1 and 0, (+1/0) lies 0.66 eV inside the conduction band. The energy of so spread an electron depends on the cell. At its one k-point, the perfect crystal's lowest empty level lies 0.95 eV above the conduction-band bottom, and the electron gains up to 0.13 eV by exchange with itself.", "A shallow level's depth isn't the hybrid's own, since the model takes its mass and permittivity from the study in r²SCAN. HSE06 often makes so wide a gap too narrow, by a few tenths of an eV or, in the widest, by over 2 eV, so levels may lie further from one edge or both than is given, and one just inside the true gap may be missed."]}, "run_times": {"this_property": ["Our DFT code, r²SCAN single point (40 atoms, 24 k-points): 13 s on 4 vCPUs (AMD EPYC).", "Our DFT code, HSE06 single point with band energies (40 atoms, 3×3×3 k-mesh, bands at 3 k-points): 5.2 min on 32 vCPUs (AMD EPYC).", "Our DFT code, r²SCAN single point with band energies (40 atoms, 32 k-points, bands at 4 k-points): 14 s on 16 vCPUs (AMD EPYC).", "Our DFT code, r²SCAN DFPT Γ-point phonons, permittivity and Born charges with their ground state (40 atoms, 3×3×3 k-mesh, further k-points of its own for the field's response): 6.8 min on 16 vCPUs (AMD EPYC).", "pydefect, finite-size charge corrections, 12 runs: 1 to 3 s each on 4 vCPUs (AMD EPYC), summing to 24 s.", "Its runs, timed or not, include those on the perfect crystal, and the semilocal search for the defect's structures."]}}